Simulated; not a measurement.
{"formula": "SrMg2AuGe", "space_group": "I4mm", "property": "relaxed structure and formation energy", "method": {"name": "r²SCAN", "program": "our DFT code", "known_error": "On alloys and other crystals with few anions or none in our tests, it missed measured formation enthalpies by 0.05 eV per atom and volumes by 1.5% on average. Its competing phases and elements may have used any of our builds. Put on one zero, their energies agreed within 0.13 meV per atom in nine of ten, but about one magnetic run in fifty ended in another state."}, "notes": ["A learned potential took the relaxation's first steps, and DFT finished it. No distortion of lower symmetry was looked for, except any that an order of spins or orbitals brings, so the crystal may be unstable against one.", "The values with spin–orbit coupling rest on a further run, with no atom moved. All the others leave it out. In our tests on six compounds, our DFT code and VASP differed by 0.01 eV per atom on average in the coupling's effect on the formation energy.", "The hull is built from a list of measured and predicted phases of these elements, in the same method. Most of those were relaxed by a learned potential and then loosely by DFT, which in a few left the potential's cell as it was.", "In our tests the cohesive energies of 22 transition metals missed by 0.4 eV per atom on average, and a compound carries its elements' errors in proportion.", "The states at the Fermi level are averaged over about 0.1 eV.", "The formation energy is relative to fcc Sr (ferromagnetic in r²SCAN, unlike the real metal; the moments lower that metal by about 8 meV per Sr atom), hcp Mg, fcc Au and diamond Ge.", "Our list of phases has no other structure of this formula, so none was compared."], "values": {"formation_energy_eV_per_atom": -0.62, "energy_above_hull_meV_per_atom": 8, "cohesive_energy_eV_per_atom": 3.12, "band_gap_eV": 0.0, "states_at_fermi_level_per_eV_per_atom": 0.36, "unenhanced_sommerfeld_coefficient_mJ_per_K2_per_mol_of_atoms": 0.85, "density_g_per_cm3": 5.78, "volume_Å3_per_atom": 23.32, "magnetic_order": "none", "formation_energy_with_spin_orbit_eV_per_atom": -0.631, "band_gap_with_spin_orbit_eV": 0.0, "states_at_fermi_level_with_spin_orbit_per_eV_per_atom": 0.36, "dimensions_of_bonding": 3, "is_polar": true, "nearest_neighbours_Å": {"Au–Ge": 2.61, "Mg–Ge": 2.75, "Sr–Ge": 3.38}, "neighbours": {"Sr": "4 Ge at 3.38 Å, 4 Au at 3.45 Å and 8 Mg (4 at 3.61 and 4 at 3.77 Å)", "Mg": "2 Ge at 2.75 Å, 2 Au at 2.77 Å, 4 Mg at 3.15 Å and 4 Sr (2 at 3.61 and 2 at 3.77 Å)", "Au": "1 Ge at 2.61 Å, 4 Mg at 2.77 Å and 4 Sr at 3.45 Å", "Ge": "1 Au at 2.61 Å, 4 Mg at 2.75 Å and 4 Sr at 3.38 Å"}, "lowest_mixture_of_other_formulas": [{"formula": "SrMgGe", "space_group": "P4/nmm", "share_of_atoms": 0.6, "formation_energy_eV_per_atom": -0.64, "structure_is_by_analogy": true}, {"formula": "MgAu", "space_group": "Pm-3m", "share_of_atoms": 0.4, "formation_energy_eV_per_atom": -0.61, "structure_is_from": "the Materials Project"}], "energy_above_that_mixture_meV_per_atom": 8}, "structure": {"cell": {"a": 4.454, "c": 11.754}, "sites": [["Sr", "2a", 0, 0, 0], ["Mg", "4b", 0, 0.5, 0.2413], ["Au", "2a", 0, 0, 0.3813], ["Ge", "2a", 0, 0, 0.6035]], "relaxed_in": "r²SCAN", "before_relaxation": {"source": "a calculated one from the Open Quantum Materials Database", "space_group": "I4mm", "cell": {"a": 4.477, "c": 11.862}, "sites": [["Sr", "2a", 0, 0, 0], ["Mg", "4b", 0, 0.5, 0.2408], ["Au", "2a", 0, 0, 0.381], ["Ge", "2a", 0, 0, 0.6031]]}}, "notes_on_the_results": {"notes": ["No moments survive from a start with parallel spins. The first, coarse run had moments, which died in the relaxation."]}, "run_times": {"relaxation_and_ground_state": ["The learned potential PET-MAD, first guess at the structure, which DFT may not use (5 atoms): 14 s on 4 vCPUs (AMD EPYC).", "Our DFT code, r²SCAN single point, 4 runs (5 atoms): from 8 s (75 k-points, spin-polarised) to 12 s (864 k-points) on 4 vCPUs (AMD EPYC), summing to 39 s.", "Our DFT code, r²SCAN relaxation, 2 runs (5 atoms): 6 s (400 k-points, spin-polarised, 5 steps) and 8 s (864 k-points, 4 steps) on 16 vCPUs (AMD EPYC).", "Our DFT code, r²SCAN single point with band energies (5 atoms, 400 k-points, bands at 172 k-points): 25 s on 4 vCPUs (AMD EPYC).", "Our DFT code, r²SCAN single point with density of states (5 atoms, 147 k-points, 1,176-point k-mesh for the density of states): 16 s on 4 vCPUs (AMD EPYC).", "Our DFT code, r²SCAN+SOC single point with density of states (5 atoms, 147 k-points, 1,176-point k-mesh for the density of states): 13 s on 16 vCPUs (AMD EPYC).", "Together these used 13 vCPU-minutes."]}}